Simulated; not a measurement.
{"formula": "CaGeSiO5", "space_group": "C2/c", "property": "point defect", "of": {"defect": "Si on Ge's site"}, "method": {"name": "HSE06 supercell at one k-point, with the atoms held where r²SCAN left them after a search in PBEsol, and corrected for its size", "program": "VASP 6.6.1, with our DFT code for the band gap and the permittivities, and pydefect 0.10.1 for the correction", "known_error": "This sort of defect wasn't checked systematically, but donors' levels deeper than 0.1 eV were 0.3 eV from measured ones on average, and anion vacancies' 0.5 eV; it binds localised holes less deeply than our study in r²SCAN, by up to 2 eV in the widest gaps."}, "notes": ["Charges from +2 to −2 were calculated, in a supercell of 80 atoms whose images lie 9.6 Å apart. There, at one mean-value k-point, away from Γ, VASP relaxed 17 defect structures with PBEsol, and then, with r²SCAN, the best at each charge that the defect held. A relaxation stops, often at its first step in the second functional, once it is predicted to gain under 4 meV more in the first or 8 meV in the second, and that gain is counted. One that runs out of steps may have up to 50 meV left. The size correction (after Kumagai and Oba) uses a static permittivity of 9.5 to 11.9 by axis.", "An electron that might trap itself beside it wasn't sought.", "The remaining notes are on the crystal's structure and ground state.", "The gap in r²SCAN is typically 20 to 30% too narrow, by our tests."], "caution": "Some of these results are doubtful; see the notes after them.", "values": {"stable_charges": null, "transition_levels": null}, "structure": {"cell": {"a": 6.483, "b": 8.606, "c": 6.767, "beta": 113.52}, "sites": [["Ca", "4e", 0, 0.3326, 0.25], ["Ge", "4a", 0, 0, 0], ["Si", "4e", 0, 0.6843, 0.25], ["O", "4e", 0, 0.0714, 0.25], ["O", "8f", 0.1014, 0.2063, 0.6121], ["O", "8f", 0.1887, 0.433, 0.9148]], "relaxed_in": "r²SCAN", "starting_structure": "a calculated one from the Open Quantum Materials Database"}, "ground_state": {"method": "r²SCAN", "program": "our DFT code", "energy_above_hull_meV_per_atom": 0, "magnetic_order": "none"}, "notes_on_the_results": {"notes": ["VASP then ran HSE06 on two of the defect's structures and on the perfect cell, with the atoms held. Those are the states that were stable in r²SCAN or might become so, and the hybrid hasn't tested any other charge. The valence-band top is the perfect cell's highest level, moved by r²SCAN's step from its k-point to the true top, and the gap of 5.7 eV is HSE06's by our DFT code.", "Its levels in HSE06 aren't settled, since the study in r²SCAN, with self-interaction taken out, traps a hole on it, and the hybrid binds it less than that study does, and by under 0.6 eV if at all, on a structure from that study.", "Counting from the valence-band top, the study from r²SCAN's energies, in the same gap, has (+1/0) at 1.22 eV. That study's energy at a charge of +1 isn't plain r²SCAN's, whose self-interaction tends to spread a carrier. The trapped hole's energy is taken from its orbital, as calculated in the same structure without that carrier.", "These further numbers aren't settled. By HSE06's own states, at +1 and 0, (+1/0) lies 0.55 eV above the valence-band top."]}, "run_times": {"this_property": ["Our DFT code, r²SCAN single point (16 atoms, 63 k-points): 8 s on 4 vCPUs (AMD EPYC).", "Our DFT code, HSE06 single point with band energies (16 atoms, 30 k-points, bands at 1 k-point): 46 s on 16 vCPUs (AMD EPYC).", "Our DFT code, r²SCAN single point with band energies (16 atoms, 135 k-points, bands at 4 k-points): 15 s on 4 vCPUs (AMD EPYC).", "Our DFT code, r²SCAN DFPT Γ-point phonons, permittivity and Born charges with their ground state (16 atoms, 63 k-points, further k-points of its own for the field's response): 18 s on 16 vCPUs (AMD EPYC).", "pydefect, finite-size charge corrections, 20 runs: 2 to 3 s each on 4 vCPUs, summing to 50 s.", "Its runs, timed or not, include those on the perfect crystal, and the semilocal search for the defect's structures."]}}